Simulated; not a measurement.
{"material": "amorphous Dy₀.₇Ta₀.₃O₁.₃₁N₀.₃₃ on 4H-SiC", "family": "amorphous insulators on GaN and silicon carbide", "design": {"channel": "4H-SiC", "host": "Dy", "guest": "Ta", "share": 0.3, "nitrogen": 0.2}, "what": "one periodic stack of amorphous Dy₀.₇Ta₀.₃O₁.₃₁N₀.₃₃ and 4H-SiC(0001), with two interfaces", "formula": "Dy25Ta11C120H24N14O56Si120", "method": "Quenched from the melt with the learned potential PET-MAD, and partly relaxed in r²SCAN (our DFT code) with the channel's inner planes held. The barriers use this stack's line-up, HSE06 edges for the channel, and dielectric-dependent PBE0 edges for the vibrating glass. The channel is two mirrored halves, whose backs are capped with hydrogen and face each other across a gap.", "check_against_measurements": {"summary": "Barriers for holes were compared with 18 photoemission values from three groups, mostly of simple oxides on GaN. A change of insulator within one group's values was 0.63 eV off, against 1.03 eV for predicting no change, but among the metal oxides alone it was hardly better than predicting no change. Barriers for electrons failed the same check (1.6 eV off, no better than no change), and oxynitrides, the interface's own dipole and the other properties are unchecked.", "properties": {"barrier for holes": {"bar": "missed, with an error in a change of 0.63 eV, where 0.5 was allowed and predicting no change gives 1.03", "least_change_taken_as_resolved": "0.65 eV"}}, "failed": {"barrier for electrons": "an error in a change of 1.63 eV, against a bar of 0.50 and 1.60 for predicting no change"}}, "known_limit": "Against 12 measured cases on GaN and SiC, ten of this method's conduction edges were within about 0.8 eV, as often high as low. MgO's was about 3 eV too low, and that of an oxide of Al and Ti 1.5 eV too high. So a change in the barrier for electrons between insulators was no better than predicting none. Where our DFT code holds a lanthanide's 4f shell in the core, it uses pslibrary's PAW files with an added f projector. That projector was set by agreement with VASP, so a repeat in VASP isn't wholly independent.", "caveats": ["The learned potential treated Dy as Y. DFT has Dy with its 4f shell in the core, so the edges leave out any 4f levels.", "By our own rule, a cell is partly crystallised if its cations' strongest Bragg peak is over half a perfect crystal's. Glassy ones have 0.15 to 0.4 of it, and some lie between.", "The hybrid's gaps of these glasses can miss those of real films by about 2 eV either way. Silica's is 9.9 eV against a measured 8.9 (Afanas'ev and Stesmans, 2000), and MgO's barriers on GaN are 2.3 eV for holes and 0.1 for electrons, against a measured 1.2 and 2.8 (Supardan and colleagues, 2019)."], "quench_ps": 13.8, "partly_crystallised": false, "strongest_bragg_peak_of_the_cations": 0.276, "barriers_ev": {"electrons": 0.256, "holes": 1.243}, "r2scan_gap_at_one_k_point_ev": 1.824, "largest_force_left_ev_angstrom": 0.156, "structure_from_learned_potential": {"lattice_angstrom": [[9.228, 5.328, 0.0], [-9.228, 5.328, 0.0], [0.0, 0.0, 44.956]], "sites_fractional": [["Si", 0.9965, 0.4963, 0.6089], ["Si", 0.1698, 0.8374, 0.6098], ["Si", 0.9993, 0.9986, 0.6092], ["Si", 0.1675, 0.3376, 0.6073], ["Si", 0.3346, 0.6705, 0.6094], ["Si", 0.3321, 0.1686, 0.612], ["Si", 0.4981, 0.5024, 0.6109], ["Si", 0.6741, 0.8336, 0.6093], ["Si", 0.5037, 0.0064, 0.6128], ["Si", 0.6682, 0.3357, 0.6102], ["Si", 0.836, 0.6678, 0.6098], ["Si", 0.838, 0.167, 0.6109], ["C", 0.1666, 0.6679, 0.5962], ["C", 0.3362, 0.0037, 0.5966], ["C", 0.1663, 0.1678, 0.5963], ["C", 0.3349, 0.504, 0.5952], ["C", 0.5042, 0.837, 0.5973], ["C", 0.4992, 0.335, 0.5972], ["C", 0.6676, 0.6648, 0.596], ["C", 0.8357, 0.0014, 0.5953], ["C", 0.6707, 0.1692, 0.597], ["C", 0.8327, 0.5014, 0.5953], ["C", 0.0016, 0.8341, 0.5958], ["C", 0.9997, 0.3324, 0.5948], ["Si", 0.1668, 0.6671, 0.5538], ["Si", 0.3343, 0.001, 0.5543], ["Si", 0.1666, 0.1665, 0.5538], ["Si", 0.334, 0.501, 0.5533], ["Si", 0.5007, 0.8344, 0.5544], ["Si", 0.4997, 0.3334, 0.5544], ["Si", 0.6666, 0.6657, 0.5538], ["Si", 0.8336, 0.0005, 0.5535], ["Si", 0.6672, 0.1668, 0.5544], ["Si", 0.8328, 0.5002, 0.5535], ["Si", 0.0002, 0.8333, 0.5536], ["Si", 0.9993, 0.3327, 0.5532], ["C", 0.1667, 0.5, 0.5397], ["C", 0.3333, 0.8333, 0.5397], ["C", 0.1667, 1.0, 0.5397], ["C", 0.3333, 0.3333, 0.5397], ["C", 0.5, 0.6667, 0.5397], ["C", 0.5, 0.1667, 0.5397], ["C", 0.6667, 0.5, 0.5397], ["C", 0.8333, 0.8333, 0.5397], ["C", 0.6667, 1.0, 0.5397], ["C", 0.8333, 0.3333, 0.5397], ["C", 0.0, 0.6667, 0.5397], ["C", 0.0, 0.1667, 0.5397], ["Si", 0.1667, 0.5, 0.4976], ["Si", 0.3333, 0.8333, 0.4976], ["Si", 0.1667, 1.0, 0.4976], ["Si", 0.3333, 0.3333, 0.4976], ["Si", 0.5, 0.6667, 0.4976], ["Si", 0.5, 0.1667, 0.4976], ["Si", 0.6667, 0.5, 0.4976], ["Si", 0.8333, 0.8333, 0.4976], ["Si", 0.6667, 1.0, 0.4976], ["Si", 0.8333, 0.3333, 0.4976], ["Si", 0.0, 0.6667, 0.4976], ["Si", 0.0, 0.1667, 0.4976], ["C", 0.1667, 0.6667, 0.4835], ["C", 0.3333, 0.0, 0.4835], ["C", 0.1667, 0.1667, 0.4835], ["C", 0.3333, 0.5, 0.4835], ["C", 0.5, 0.8333, 0.4835], ["C", 0.5, 0.3333, 0.4835], ["C", 0.6667, 0.6667, 0.4835], ["C", 0.8333, 0.0, 0.4835], ["C", 0.6667, 0.1667, 0.4835], ["C", 0.8333, 0.5, 0.4835], ["C", 0.0, 0.8333, 0.4835], ["C", 0.0, 0.3333, 0.4835], ["Si", 0.1667, 0.6667, 0.4415], ["Si", 0.3333, 0.0, 0.4415], ["Si", 0.1667, 0.1667, 0.4415], ["Si", 0.3333, 0.5, 0.4415], ["Si", 0.5, 0.8333, 0.4415], ["Si", 0.5, 0.3333, 0.4415], ["Si", 0.6667, 0.6667, 0.4415], ["Si", 0.8333, 0.0, 0.4415], ["Si", 0.6667, 0.1667, 0.4415], ["Si", 0.8333, 0.5, 0.4415], ["Si", 0.0, 0.8333, 0.4415], ["Si", 0.0, 0.3333, 0.4415], ["C", 1.0, 0.5, 0.4277], ["C", 0.1667, 0.8333, 0.4277], ["C", 0.0, 0.0, 0.4277], ["C", 0.1667, 0.3333, 0.4277], ["C", 0.3333, 0.6667, 0.4277], ["C", 0.3333, 0.1667, 0.4277], ["C", 0.5, 0.5, 0.4277], ["C", 0.6667, 0.8333, 0.4277], ["C", 0.5, 1.0, 0.4277], ["C", 0.6667, 0.3333, 0.4277], ["C", 0.8333, 0.6667, 0.4277], ["C", 0.8333, 0.1667, 0.4277], ["Si", 1.0, 0.5, 0.3855], ["Si", 0.1667, 0.8333, 0.3855], ["Si", 0.0, 0.0, 0.3855], ["Si", 0.1667, 0.3333, 0.3855], ["Si", 0.3333, 0.6667, 0.3855], ["Si", 0.3333, 0.1667, 0.3855], ["Si", 0.5, 0.5, 0.3855], ["Si", 0.6667, 0.8333, 0.3855], ["Si", 0.5, 1.0, 0.3855], ["Si", 0.6667, 0.3333, 0.3855], ["Si", 0.8333, 0.6667, 0.3855], ["Si", 0.8333, 0.1667, 0.3855], ["C", 0.1667, 0.6667, 0.3715], ["C", 0.3333, 0.0, 0.3715], ["C", 0.1667, 0.1667, 0.3715], ["C", 0.3333, 0.5, 0.3715], ["C", 0.5, 0.8333, 0.3715], ["C", 0.5, 0.3333, 0.3715], ["C", 0.6667, 0.6667, 0.3715], ["C", 0.8333, 0.0, 0.3715], ["C", 0.6667, 0.1667, 0.3715], ["C", 0.8333, 0.5, 0.3715], ["C", 0.0, 0.8333, 0.3715], ["C", 0.0, 0.3333, 0.3715], ["H", 0.1667, 0.6667, 0.3477], ["H", 0.3333, 0.0, 0.3477], ["H", 0.1667, 0.1667, 0.3477], ["H", 0.3333, 0.5, 0.3477], ["H", 0.5, 0.8333, 0.3477], ["H", 0.5, 0.3333, 0.3477], ["H", 0.6667, 0.6667, 0.3477], ["H", 0.8333, 0.0, 0.3477], ["H", 0.6667, 0.1667, 0.3477], ["H", 0.8333, 0.5, 0.3477], ["H", 0.0, 0.8333, 0.3477], ["H", 0.0, 0.3333, 0.3477], ["Si", 0.0027, 0.4995, 0.9972], ["Si", 0.1666, 0.8343, 0.9983], ["Si", 0.0035, 0.0016, 0.0022], ["Si", 0.1733, 0.3357, 0.9997], ["Si", 0.3393, 0.6677, 0.9987], ["Si", 0.3376, 0.1694, 0.001], ["Si", 0.5026, 0.5031, 0.0004], ["Si", 0.6738, 0.8393, 0.001], ["Si", 0.5033, 0.0016, 0.0006], ["Si", 0.6696, 0.3348, 0.0017], ["Si", 0.8339, 0.6678, 0.9997], ["Si", 0.8358, 0.1685, 0.0008], ["C", 0.1694, 0.6671, 0.0118], ["C", 0.3357, 0.0009, 0.0134], ["C", 0.1717, 0.1691, 0.0145], ["C", 0.3365, 0.5021, 0.0142], ["C", 0.5035, 0.836, 0.0138], ["C", 0.5027, 0.3362, 0.0141], ["C", 0.6684, 0.6693, 0.0142], ["C", 0.8376, 0.0041, 0.0148], ["C", 0.6687, 0.1673, 0.0146], ["C", 0.8375, 0.501, 0.0133], ["C", 0.0016, 0.8333, 0.0144], ["C", 0.0039, 0.3351, 0.0129], ["Si", 0.1668, 0.6664, 0.0549], ["Si", 0.3333, 0.9997, 0.0559], ["Si", 0.1678, 0.1673, 0.0563], ["Si", 0.3337, 0.5006, 0.056], ["Si", 0.5001, 0.8335, 0.056], ["Si", 0.5002, 0.334, 0.0563], ["Si", 0.6668, 0.6671, 0.0561], ["Si", 0.8338, 0.0006, 0.0566], ["Si", 0.667, 0.1665, 0.0565], ["Si", 0.8348, 0.5005, 0.0556], ["Si", 0.0003, 0.8329, 0.056], ["Si", 0.0009, 0.3342, 0.0555], ["C", 0.1667, 0.5, 0.0699], ["C", 0.3333, 0.8333, 0.0699], ["C", 0.1667, 1.0, 0.0699], ["C", 0.3333, 0.3333, 0.0699], ["C", 0.5, 0.6667, 0.0699], ["C", 0.5, 0.1667, 0.0699], ["C", 0.6667, 0.5, 0.0699], ["C", 0.8333, 0.8333, 0.0699], ["C", 0.6667, 1.0, 0.0699], ["C", 0.8333, 0.3333, 0.0699], ["C", 0.0, 0.6667, 0.0699], ["C", 0.0, 0.1667, 0.0699], ["Si", 0.1667, 0.5, 0.112], ["Si", 0.3333, 0.8333, 0.112], ["Si", 0.1667, 1.0, 0.112], ["Si", 0.3333, 0.3333, 0.112], ["Si", 0.5, 0.6667, 0.112], ["Si", 0.5, 0.1667, 0.112], ["Si", 0.6667, 0.5, 0.112], ["Si", 0.8333, 0.8333, 0.112], ["Si", 0.6667, 1.0, 0.112], ["Si", 0.8333, 0.3333, 0.112], ["Si", 0.0, 0.6667, 0.112], ["Si", 0.0, 0.1667, 0.112], ["C", 0.1667, 0.6667, 0.126], ["C", 0.3333, 0.0, 0.126], ["C", 0.1667, 0.1667, 0.126], ["C", 0.3333, 0.5, 0.126], ["C", 0.5, 0.8333, 0.126], ["C", 0.5, 0.3333, 0.126], ["C", 0.6667, 0.6667, 0.126], ["C", 0.8333, 0.0, 0.126], ["C", 0.6667, 0.1667, 0.126], ["C", 0.8333, 0.5, 0.126], ["C", 0.0, 0.8333, 0.126], ["C", 0.0, 0.3333, 0.126], ["Si", 0.1667, 0.6667, 0.168], ["Si", 0.3333, 0.0, 0.168], ["Si", 0.1667, 0.1667, 0.168], ["Si", 0.3333, 0.5, 0.168], ["Si", 0.5, 0.8333, 0.168], ["Si", 0.5, 0.3333, 0.168], ["Si", 0.6667, 0.6667, 0.168], ["Si", 0.8333, 0.0, 0.168], ["Si", 0.6667, 0.1667, 0.168], ["Si", 0.8333, 0.5, 0.168], ["Si", 0.0, 0.8333, 0.168], ["Si", 0.0, 0.3333, 0.168], ["C", 1.0, 0.5, 0.1819], ["C", 0.1667, 0.8333, 0.1819], ["C", 0.0, 0.0, 0.1819], ["C", 0.1667, 0.3333, 0.1819], ["C", 0.3333, 0.6667, 0.1819], ["C", 0.3333, 0.1667, 0.1819], ["C", 0.5, 0.5, 0.1819], ["C", 0.6667, 0.8333, 0.1819], ["C", 0.5, 1.0, 0.1819], ["C", 0.6667, 0.3333, 0.1819], ["C", 0.8333, 0.6667, 0.1819], ["C", 0.8333, 0.1667, 0.1819], ["Si", 1.0, 0.5, 0.224], ["Si", 0.1667, 0.8333, 0.224], ["Si", 0.0, 0.0, 0.224], ["Si", 0.1667, 0.3333, 0.224], ["Si", 0.3333, 0.6667, 0.224], ["Si", 0.3333, 0.1667, 0.224], ["Si", 0.5, 0.5, 0.224], ["Si", 0.6667, 0.8333, 0.224], ["Si", 0.5, 1.0, 0.224], ["Si", 0.6667, 0.3333, 0.224], ["Si", 0.8333, 0.6667, 0.224], ["Si", 0.8333, 0.1667, 0.224], ["C", 0.1667, 0.6667, 0.2381], ["C", 0.3333, 0.0, 0.2381], ["C", 0.1667, 0.1667, 0.2381], ["C", 0.3333, 0.5, 0.2381], ["C", 0.5, 0.8333, 0.2381], ["C", 0.5, 0.3333, 0.2381], ["C", 0.6667, 0.6667, 0.2381], ["C", 0.8333, 0.0, 0.2381], ["C", 0.6667, 0.1667, 0.2381], ["C", 0.8333, 0.5, 0.2381], ["C", 0.0, 0.8333, 0.2381], ["C", 0.0, 0.3333, 0.2381], ["H", 0.1667, 0.6667, 0.2619], ["H", 0.3333, 0.0, 0.2619], ["H", 0.1667, 0.1667, 0.2619], ["H", 0.3333, 0.5, 0.2619], ["H", 0.5, 0.8333, 0.2619], ["H", 0.5, 0.3333, 0.2619], ["H", 0.6667, 0.6667, 0.2619], ["H", 0.8333, 0.0, 0.2619], ["H", 0.6667, 0.1667, 0.2619], ["H", 0.8333, 0.5, 0.2619], ["H", 0.0, 0.8333, 0.2619], ["H", 0.0, 0.3333, 0.2619], ["O", 0.6324, 0.135, 0.9123], ["Dy", 0.546, 0.175, 0.8662], ["O", 0.1563, 0.7122, 0.8947], ["Dy", 0.2579, 0.9573, 0.7993], ["N", 0.1936, 0.419, 0.7584], ["O", 0.5029, 0.5084, 0.9635], ["O", 0.417, 0.6532, 0.7036], ["Dy", 0.046, 0.6498, 0.6749], ["N", 0.0374, 0.99, 0.7056], ["O", 0.5996, 0.5723, 0.7245], ["Ta", 0.8829, 0.8478, 0.681], ["N", 0.0912, 0.0986, 0.8499], ["O", 0.7402, 0.8793, 0.7006], ["N", 0.368, 0.6741, 0.9608], ["N", 0.163, 0.8451, 0.9603], ["O", 0.6721, 0.342, 0.6467], ["O", 0.685, 0.3924, 0.8451], ["Dy", 0.152, 0.9111, 0.8692], ["N", 0.4783, 0.5058, 0.65], ["Dy", 0.3774, 0.8264, 0.7391], ["Dy", 0.7066, 0.2012, 0.6794], ["Dy", 0.605, 0.9505, 0.8092], ["O", 0.696, 0.8307, 0.6453], ["N", 0.5407, 0.8417, 0.9126], ["O", 0.3185, 0.1648, 0.6481], ["Ta", 0.7993, 0.357, 0.818], ["N", 0.2616, 0.3543, 0.7045], ["Ta", 0.261, 0.2618, 0.8359], ["Dy", 0.0616, 0.8249, 0.7389], ["O", 0.9802, 0.5194, 0.7415], ["Dy", 0.3248, 0.0113, 0.6784], ["Dy", 0.9543, 0.6444, 0.9306], ["O", 0.9911, 0.9897, 0.6462], ["O", 0.1388, 0.5141, 0.6924], ["O", 0.2075, 0.7549, 0.7736], ["Dy", 0.5523, 0.7451, 0.8663], ["Dy", 0.5258, 0.1812, 0.7467], ["O", 0.2951, 0.0414, 0.7397], ["O", 0.4232, 0.3444, 0.7525], ["O", 0.8259, 0.1626, 0.9639], ["O", 0.0683, 0.9681, 0.7768], ["N", 0.5081, 0.0142, 0.651], ["Ta", 0.0598, 0.4119, 0.7274], ["O", 0.4565, 0.6767, 0.762], ["O", 0.8104, 0.5587, 0.8934], ["O", 0.6506, 0.3144, 0.9653], ["Dy", 0.6534, 0.4924, 0.6775], ["O", 0.8546, 0.1662, 0.6476], ["O", 0.4108, 0.7395, 0.8303], ["O", 0.7389, 0.9195, 0.8467], ["Ta", 0.5164, 0.1839, 0.9374], ["O", 0.6763, 0.6449, 0.8465], ["Dy", 0.2402, 0.5858, 0.7965], ["O", 0.5114, 0.011, 0.9627], ["O", 0.5336, 0.0116, 0.7112], ["N", 0.878, 0.6892, 0.7036], ["Ta", 0.6988, 0.0083, 0.9336], ["Ta", 0.3969, 0.4927, 0.7362], ["O", 0.2266, 0.4662, 0.906], ["O", 0.7164, 0.3398, 0.7801], ["Dy", 0.8881, 0.8487, 0.811], ["O", 0.1692, 0.8398, 0.6466], ["Dy", 0.0424, 0.1787, 0.6764], ["O", 0.9817, 0.4811, 0.6443], ["O", 0.3623, 0.0137, 0.8452], ["O", 0.9203, 0.2305, 0.7118], ["O", 0.3361, 0.0315, 0.9146], ["Ta", 0.6361, 0.5098, 0.8763], ["Ta", 0.5353, 0.6899, 0.9409], ["O", 0.4222, 0.3244, 0.8633], ["O", 0.0125, 0.0099, 0.966], ["O", 0.1727, 0.3529, 0.6446], ["O", 0.4807, 0.9979, 0.7776], ["Dy", 0.3482, 0.3705, 0.9233], ["O", 0.9521, 0.3374, 0.8854], ["N", 0.7296, 0.1713, 0.8339], ["O", 0.1633, 0.1655, 0.9159], ["O", 0.3018, 0.198, 0.8006], ["O", 0.2128, 0.803, 0.7066], ["O", 0.185, 0.3363, 0.9637], ["O", 0.844, 0.6733, 0.6471], ["Dy", 0.5423, 0.8459, 0.673], ["O", 0.0036, 0.4768, 0.8218], ["N", 0.6578, 0.3348, 0.7103], ["O", 0.7592, 0.9266, 0.7842], ["Dy", 0.3197, 0.8145, 0.9295], ["O", 0.83, 0.7086, 0.7699], ["Ta", 0.3206, 0.4989, 0.6715], ["Dy", 0.7685, 0.5103, 0.7441], ["Dy", 0.901, 0.1304, 0.8622], ["O", 0.8269, 0.6627, 0.9642], ["O", 0.9985, 0.4895, 0.9601], ["Dy", 0.1328, 0.521, 0.8686], ["O", 0.0638, 0.8174, 0.8287], ["O", 0.8604, 0.0704, 0.9103], ["O", 0.0154, 0.8658, 0.9105], ["O", 0.3353, 0.6688, 0.6469], ["O", 0.3469, 0.1714, 0.9631], ["O", 0.2245, 0.4195, 0.8336], ["N", 0.6869, 0.8556, 0.9623], ["Dy", 0.1894, 0.1669, 0.7505], ["Dy", 0.0212, 0.3123, 0.9305], ["N", 0.5449, 0.5856, 0.903], ["Ta", 0.1386, 0.002, 0.9376], ["Dy", 0.7052, 0.7918, 0.7461], ["O", 0.5427, 0.3233, 0.9097]]}, "structure_after_r2scan": {"lattice_angstrom": [[9.228, 5.328, 0.0], [-9.228, 5.328, 0.0], [0.0, 0.0, 44.956]], "sites_fractional": [["Si", 0.9955, 0.4952, 0.6085], ["Si", 0.1671, 0.8346, 0.6095], ["Si", 0.9972, 0.997, 0.6093], ["Si", 0.1651, 0.3356, 0.607], ["Si", 0.332, 0.6682, 0.609], ["Si", 0.33, 0.1663, 0.6117], ["Si", 0.4959, 0.5008, 0.6107], ["Si", 0.6725, 0.8325, 0.6093], ["Si", 0.5011, 0.0044, 0.6124], ["Si", 0.6671, 0.3348, 0.61], ["Si", 0.8341, 0.6663, 0.6096], ["Si", 0.8356, 0.1659, 0.6104], ["C", 0.1652, 0.6665, 0.5958], ["C", 0.3337, 0.0015, 0.5965], ["C", 0.1645, 0.1663, 0.5962], ["C", 0.3327, 0.5021, 0.595], ["C", 0.5025, 0.8352, 0.5973], ["C", 0.4978, 0.3336, 0.5971], ["C", 0.666, 0.6639, 0.5959], ["C", 0.8339, 0.0001, 0.5952], ["C", 0.6686, 0.168, 0.5968], ["C", 0.8316, 0.5003, 0.5951], ["C", 0.9999, 0.833, 0.5957], ["C", 0.9981, 0.3312, 0.5945], ["Si", 0.1665, 0.6667, 0.5537], ["Si", 0.3338, 0.0005, 0.5543], ["Si", 0.1661, 0.166, 0.5538], ["Si", 0.3336, 0.5006, 0.5532], ["Si", 0.5006, 0.8341, 0.5543], ["Si", 0.4994, 0.3333, 0.5544], ["Si", 0.6663, 0.6655, 0.5538], ["Si", 0.8334, 0.0003, 0.5535], ["Si", 0.6669, 0.1667, 0.5543], ["Si", 0.8325, 0.5, 0.5535], ["Si", 0.9999, 0.8332, 0.5536], ["Si", 0.999, 0.3324, 0.5531], ["C", 0.1667, 0.5, 0.5397], ["C", 0.3333, 0.8333, 0.5397], ["C", 0.1667, 1.0, 0.5397], ["C", 0.3333, 0.3333, 0.5397], ["C", 0.5, 0.6667, 0.5397], ["C", 0.5, 0.1667, 0.5397], ["C", 0.6667, 0.5, 0.5397], ["C", 0.8333, 0.8333, 0.5397], ["C", 0.6667, 1.0, 0.5397], ["C", 0.8333, 0.3333, 0.5397], ["C", 0.0, 0.6667, 0.5397], ["C", 0.0, 0.1667, 0.5397], ["Si", 0.1667, 0.5, 0.4976], ["Si", 0.3333, 0.8333, 0.4976], ["Si", 0.1667, 1.0, 0.4976], ["Si", 0.3333, 0.3333, 0.4976], ["Si", 0.5, 0.6667, 0.4976], ["Si", 0.5, 0.1667, 0.4976], ["Si", 0.6667, 0.5, 0.4976], ["Si", 0.8333, 0.8333, 0.4976], ["Si", 0.6667, 1.0, 0.4976], ["Si", 0.8333, 0.3333, 0.4976], ["Si", 0.0, 0.6667, 0.4976], ["Si", 0.0, 0.1667, 0.4976], ["C", 0.1667, 0.6667, 0.4835], ["C", 0.3333, 0.0, 0.4835], ["C", 0.1667, 0.1667, 0.4835], ["C", 0.3333, 0.5, 0.4835], ["C", 0.5, 0.8333, 0.4835], ["C", 0.5, 0.3333, 0.4835], ["C", 0.6667, 0.6667, 0.4835], ["C", 0.8333, 0.0, 0.4835], ["C", 0.6667, 0.1667, 0.4835], ["C", 0.8333, 0.5, 0.4835], ["C", 0.0, 0.8333, 0.4835], ["C", 0.0, 0.3333, 0.4835], ["Si", 0.1667, 0.6667, 0.4415], ["Si", 0.3333, 0.0, 0.4415], ["Si", 0.1667, 0.1667, 0.4415], ["Si", 0.3333, 0.5, 0.4415], ["Si", 0.5, 0.8333, 0.4415], ["Si", 0.5, 0.3333, 0.4415], ["Si", 0.6667, 0.6667, 0.4415], ["Si", 0.8333, 0.0, 0.4415], ["Si", 0.6667, 0.1667, 0.4415], ["Si", 0.8333, 0.5, 0.4415], ["Si", 0.0, 0.8333, 0.4415], ["Si", 0.0, 0.3333, 0.4415], ["C", 1.0, 0.5, 0.4277], ["C", 0.1667, 0.8333, 0.4277], ["C", 0.0, 0.0, 0.4277], ["C", 0.1667, 0.3333, 0.4277], ["C", 0.3333, 0.6667, 0.4277], ["C", 0.3333, 0.1667, 0.4277], ["C", 0.5, 0.5, 0.4277], ["C", 0.6667, 0.8333, 0.4277], ["C", 0.5, 1.0, 0.4277], ["C", 0.6667, 0.3333, 0.4277], ["C", 0.8333, 0.6667, 0.4277], ["C", 0.8333, 0.1667, 0.4277], ["Si", 1.0, 0.5, 0.3855], ["Si", 0.1667, 0.8333, 0.3855], ["Si", 0.0, 0.0, 0.3855], ["Si", 0.1667, 0.3333, 0.3855], ["Si", 0.3333, 0.6667, 0.3855], ["Si", 0.3333, 0.1667, 0.3855], ["Si", 0.5, 0.5, 0.3855], ["Si", 0.6667, 0.8333, 0.3855], ["Si", 0.5, 1.0, 0.3855], ["Si", 0.6667, 0.3333, 0.3855], ["Si", 0.8333, 0.6667, 0.3855], ["Si", 0.8333, 0.1667, 0.3855], ["C", 0.1667, 0.6667, 0.3715], ["C", 0.3333, 0.0, 0.3715], ["C", 0.1667, 0.1667, 0.3715], ["C", 0.3333, 0.5, 0.3715], ["C", 0.5, 0.8333, 0.3715], ["C", 0.5, 0.3333, 0.3715], ["C", 0.6667, 0.6667, 0.3715], ["C", 0.8333, 0.0, 0.3715], ["C", 0.6667, 0.1667, 0.3715], ["C", 0.8333, 0.5, 0.3715], ["C", 0.0, 0.8333, 0.3715], ["C", 0.0, 0.3333, 0.3715], ["H", 0.1667, 0.6667, 0.3477], ["H", 0.3333, 0.0, 0.3477], ["H", 0.1667, 0.1667, 0.3477], ["H", 0.3333, 0.5, 0.3477], ["H", 0.5, 0.8333, 0.3477], ["H", 0.5, 0.3333, 0.3477], ["H", 0.6667, 0.6667, 0.3477], ["H", 0.8333, 0.0, 0.3477], ["H", 0.6667, 0.1667, 0.3477], ["H", 0.8333, 0.5, 0.3477], ["H", 0.0, 0.8333, 0.3477], ["H", 0.0, 0.3333, 0.3477], ["Si", 0.9993, 0.4976, 0.9972], ["Si", 0.1635, 0.8313, 0.9979], ["Si", 0.001, 0.9996, 0.0018], ["Si", 0.1688, 0.3324, 0.9994], ["Si", 0.3364, 0.6649, 0.9985], ["Si", 0.3344, 0.1667, 0.001], ["Si", 0.4999, 0.5004, 0.0005], ["Si", 0.6707, 0.8362, 0.0008], ["Si", 0.5007, 0.9989, 0.0005], ["Si", 0.6663, 0.3323, 0.0012], ["Si", 0.8309, 0.666, 0.9996], ["Si", 0.8322, 0.1659, 0.0008], ["C", 0.1669, 0.665, 0.0117], ["C", 0.3332, 0.9985, 0.0132], ["C", 0.1689, 0.1671, 0.0143], ["C", 0.3331, 0.4987, 0.014], ["C", 0.501, 0.8336, 0.0138], ["C", 0.5002, 0.3338, 0.014], ["C", 0.6659, 0.6669, 0.0142], ["C", 0.8354, 0.0018, 0.0146], ["C", 0.6661, 0.1656, 0.0145], ["C", 0.8343, 0.499, 0.013], ["C", 0.9991, 0.8317, 0.0141], ["C", 0.0007, 0.333, 0.0127], ["Si", 0.1664, 0.666, 0.0548], ["Si", 0.3328, 0.9991, 0.0557], ["Si", 0.1674, 0.167, 0.0562], ["Si", 0.333, 0.4999, 0.0558], ["Si", 0.4998, 0.8331, 0.0559], ["Si", 0.4998, 0.3336, 0.0562], ["Si", 0.6664, 0.6668, 0.056], ["Si", 0.8334, 0.0, 0.0564], ["Si", 0.6664, 0.1662, 0.0563], ["Si", 0.834, 0.4999, 0.0555], ["Si", 0.9999, 0.8326, 0.0558], ["Si", 0.0003, 0.3337, 0.0554], ["C", 0.1667, 0.5, 0.0699], ["C", 0.3333, 0.8333, 0.0699], ["C", 0.1667, 1.0, 0.0699], ["C", 0.3333, 0.3333, 0.0699], ["C", 0.5, 0.6667, 0.0699], ["C", 0.5, 0.1667, 0.0699], ["C", 0.6667, 0.5, 0.0699], ["C", 0.8333, 0.8333, 0.0699], ["C", 0.6667, 1.0, 0.0699], ["C", 0.8333, 0.3333, 0.0699], ["C", 0.0, 0.6667, 0.0699], ["C", 0.0, 0.1667, 0.0699], ["Si", 0.1667, 0.5, 0.112], ["Si", 0.3333, 0.8333, 0.112], ["Si", 0.1667, 1.0, 0.112], ["Si", 0.3333, 0.3333, 0.112], ["Si", 0.5, 0.6667, 0.112], ["Si", 0.5, 0.1667, 0.112], ["Si", 0.6667, 0.5, 0.112], ["Si", 0.8333, 0.8333, 0.112], ["Si", 0.6667, 1.0, 0.112], ["Si", 0.8333, 0.3333, 0.112], ["Si", 0.0, 0.6667, 0.112], ["Si", 0.0, 0.1667, 0.112], ["C", 0.1667, 0.6667, 0.126], ["C", 0.3333, 0.0, 0.126], ["C", 0.1667, 0.1667, 0.126], ["C", 0.3333, 0.5, 0.126], ["C", 0.5, 0.8333, 0.126], ["C", 0.5, 0.3333, 0.126], ["C", 0.6667, 0.6667, 0.126], ["C", 0.8333, 0.0, 0.126], ["C", 0.6667, 0.1667, 0.126], ["C", 0.8333, 0.5, 0.126], ["C", 0.0, 0.8333, 0.126], ["C", 0.0, 0.3333, 0.126], ["Si", 0.1667, 0.6667, 0.168], ["Si", 0.3333, 0.0, 0.168], ["Si", 0.1667, 0.1667, 0.168], ["Si", 0.3333, 0.5, 0.168], ["Si", 0.5, 0.8333, 0.168], ["Si", 0.5, 0.3333, 0.168], ["Si", 0.6667, 0.6667, 0.168], ["Si", 0.8333, 0.0, 0.168], ["Si", 0.6667, 0.1667, 0.168], ["Si", 0.8333, 0.5, 0.168], ["Si", 0.0, 0.8333, 0.168], ["Si", 0.0, 0.3333, 0.168], ["C", 1.0, 0.5, 0.1819], ["C", 0.1667, 0.8333, 0.1819], ["C", 0.0, 0.0, 0.1819], ["C", 0.1667, 0.3333, 0.1819], ["C", 0.3333, 0.6667, 0.1819], ["C", 0.3333, 0.1667, 0.1819], ["C", 0.5, 0.5, 0.1819], ["C", 0.6667, 0.8333, 0.1819], ["C", 0.5, 1.0, 0.1819], ["C", 0.6667, 0.3333, 0.1819], ["C", 0.8333, 0.6667, 0.1819], ["C", 0.8333, 0.1667, 0.1819], ["Si", 1.0, 0.5, 0.224], ["Si", 0.1667, 0.8333, 0.224], ["Si", 0.0, 0.0, 0.224], ["Si", 0.1667, 0.3333, 0.224], ["Si", 0.3333, 0.6667, 0.224], ["Si", 0.3333, 0.1667, 0.224], ["Si", 0.5, 0.5, 0.224], ["Si", 0.6667, 0.8333, 0.224], ["Si", 0.5, 1.0, 0.224], ["Si", 0.6667, 0.3333, 0.224], ["Si", 0.8333, 0.6667, 0.224], ["Si", 0.8333, 0.1667, 0.224], ["C", 0.1667, 0.6667, 0.2381], ["C", 0.3333, 0.0, 0.2381], ["C", 0.1667, 0.1667, 0.2381], ["C", 0.3333, 0.5, 0.2381], ["C", 0.5, 0.8333, 0.2381], ["C", 0.5, 0.3333, 0.2381], ["C", 0.6667, 0.6667, 0.2381], ["C", 0.8333, 0.0, 0.2381], ["C", 0.6667, 0.1667, 0.2381], ["C", 0.8333, 0.5, 0.2381], ["C", 0.0, 0.8333, 0.2381], ["C", 0.0, 0.3333, 0.2381], ["H", 0.1667, 0.6667, 0.2619], ["H", 0.3333, 0.0, 0.2619], ["H", 0.1667, 0.1667, 0.2619], ["H", 0.3333, 0.5, 0.2619], ["H", 0.5, 0.8333, 0.2619], ["H", 0.5, 0.3333, 0.2619], ["H", 0.6667, 0.6667, 0.2619], ["H", 0.8333, 0.0, 0.2619], ["H", 0.6667, 0.1667, 0.2619], ["H", 0.8333, 0.5, 0.2619], ["H", 0.0, 0.8333, 0.2619], ["H", 0.0, 0.3333, 0.2619], ["O", 0.6283, 0.1333, 0.9122], ["Dy", 0.5298, 0.1652, 0.8666], ["O", 0.1434, 0.7028, 0.8942], ["Dy", 0.2397, 0.9435, 0.7986], ["N", 0.1739, 0.4101, 0.7573], ["O", 0.4989, 0.5049, 0.9636], ["O", 0.4083, 0.6471, 0.7035], ["Dy", 0.0321, 0.6449, 0.6747], ["N", 0.0241, 0.9852, 0.706], ["O", 0.5823, 0.5586, 0.7246], ["Ta", 0.8704, 0.845, 0.6813], ["N", 0.0745, 0.0867, 0.8489], ["O", 0.7258, 0.8731, 0.7011], ["N", 0.361, 0.6667, 0.9605], ["N", 0.1579, 0.8376, 0.9597], ["O", 0.6711, 0.3412, 0.6466], ["O", 0.6762, 0.3819, 0.8457], ["Dy", 0.1374, 0.9032, 0.8688], ["N", 0.4738, 0.5043, 0.6495], ["Dy", 0.3601, 0.8116, 0.7386], ["Dy", 0.6958, 0.1939, 0.6787], ["Dy", 0.5877, 0.9381, 0.809], ["O", 0.6926, 0.83, 0.6456], ["N", 0.5347, 0.8357, 0.912], ["O", 0.3156, 0.1596, 0.6477], ["Ta", 0.7849, 0.3435, 0.8184], ["N", 0.256, 0.3478, 0.7031], ["Ta", 0.2473, 0.2497, 0.8359], ["Dy", 0.0426, 0.808, 0.7391], ["O", 0.9617, 0.5195, 0.7393], ["Dy", 0.3178, 0.0034, 0.6778], ["Dy", 0.9429, 0.6369, 0.9302], ["O", 0.987, 0.9877, 0.6463], ["O", 0.1297, 0.5108, 0.6929], ["O", 0.1895, 0.7409, 0.7732], ["Dy", 0.5371, 0.7325, 0.8655], ["Dy", 0.5081, 0.166, 0.7463], ["O", 0.2754, 0.0273, 0.7415], ["O", 0.4051, 0.3291, 0.7524], ["O", 0.8197, 0.159, 0.964], ["O", 0.0486, 0.9522, 0.7771], ["N", 0.5036, 0.0107, 0.6506], ["Ta", 0.0418, 0.4084, 0.727], ["O", 0.4389, 0.663, 0.7619], ["O", 0.7972, 0.5556, 0.8932], ["O", 0.6458, 0.3114, 0.9647], ["Dy", 0.6451, 0.4873, 0.6775], ["O", 0.8492, 0.1641, 0.6471], ["O", 0.3956, 0.7298, 0.8297], ["O", 0.7254, 0.9067, 0.8464], ["Ta", 0.5082, 0.1776, 0.9374], ["O", 0.6526, 0.6275, 0.8457], ["Dy", 0.2252, 0.5737, 0.7964], ["O", 0.5082, 0.0061, 0.9625], ["O", 0.5122, 0.0008, 0.7106], ["N", 0.8588, 0.6824, 0.7035], ["Ta", 0.6886, 0.0021, 0.934], ["Ta", 0.3783, 0.4766, 0.736], ["O", 0.2112, 0.4566, 0.9058], ["O", 0.7008, 0.3254, 0.7803], ["Dy", 0.8709, 0.8381, 0.8108], ["O", 0.1646, 0.8328, 0.6464], ["Dy", 0.0334, 0.1757, 0.6759], ["O", 0.9832, 0.4811, 0.6438], ["O", 0.3458, 0.0059, 0.8444], ["O", 0.9084, 0.2265, 0.7108], ["O", 0.3322, 0.0193, 0.9144], ["Ta", 0.6204, 0.4984, 0.8764], ["Ta", 0.5284, 0.685, 0.9406], ["O", 0.4147, 0.3106, 0.8611], ["O", 0.0111, 0.0087, 0.9654], ["O", 0.1673, 0.3497, 0.6441], ["O", 0.4629, 0.981, 0.7766], ["Dy", 0.3341, 0.3654, 0.9255], ["O", 0.9381, 0.3304, 0.8851], ["N", 0.7129, 0.1569, 0.8339], ["O", 0.1718, 0.1537, 0.9131], ["O", 0.2787, 0.1854, 0.7999], ["O", 0.1975, 0.7962, 0.7065], ["O", 0.1731, 0.3287, 0.9631], ["O", 0.8396, 0.6695, 0.6469], ["Dy", 0.533, 0.8388, 0.6726], ["O", 0.9904, 0.4602, 0.8211], ["N", 0.641, 0.323, 0.7098], ["O", 0.7419, 0.9165, 0.7838], ["Dy", 0.308, 0.8025, 0.9289], ["O", 0.8097, 0.6969, 0.77], ["Ta", 0.3159, 0.4955, 0.6709], ["Dy", 0.7453, 0.4957, 0.7449], ["Dy", 0.8857, 0.1178, 0.863], ["O", 0.8222, 0.6613, 0.964], ["O", 0.9923, 0.4874, 0.96], ["Dy", 0.1197, 0.5115, 0.8682], ["O", 0.0474, 0.8043, 0.8286], ["O", 0.8532, 0.068, 0.9111], ["O", 0.0045, 0.8577, 0.9109], ["O", 0.3311, 0.6656, 0.6464], ["O", 0.3403, 0.1664, 0.963], ["O", 0.2141, 0.4087, 0.8336], ["N", 0.6805, 0.8499, 0.9621], ["Dy", 0.1684, 0.1504, 0.7509], ["Dy", 0.0048, 0.3127, 0.9311], ["N", 0.5309, 0.5756, 0.903], ["Ta", 0.1335, 0.9938, 0.9373], ["Dy", 0.6849, 0.7776, 0.7458], ["O", 0.5269, 0.3128, 0.9093]]}, "definitions": "The barrier for holes is the channel's valence edge less the insulator's, and that for electrons is the insulator's conduction edge less the channel's. By our own rule, the glass's valence edge passes over one filled level for every 20 anions, which in oxides usually puts it 0.2 to 0.7 eV under the highest, and with nitrogen can put it further. Its conduction edge passes over up to as many empty levels that are spread over fewer than ten atoms.", "run_times": ["r²SCAN and HSE06 on the channel's crystal in our DFT code (8 atoms): 8 s on 16 vCPUs (Intel Xeon).", "melt, quench and vibrations of the glass with PET-MAD, 6 runs (98 atoms): 1,190 to 1,310 s each on 4 vCPUs (Intel Xeon).", "r²SCAN relaxation of the glass in our DFT code, 6 runs (98 atoms): 149 to 1,296 s each on 16 vCPUs (Intel Xeon).", "levels of the glass in our DFT code, once with HSE06 and twice with dielectric-dependent PBE0, 6 runs (98 atoms): 346 to 467 s each on 16 vCPUs (Intel Xeon).", "melt and quench of the insulator on the channel with PET-MAD, 10 runs (274 atoms): 552 to 1,794 s each on 16 vCPUs (AMD EPYC, Intel Xeon).", "r²SCAN relaxation of the stack in our DFT code, 10 runs (370 atoms): 168 to 828 s each on 16 vCPUs (Intel Xeon)."]}